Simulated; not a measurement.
{"series": "Loss of X from MoH2X2 as a radical, in the gas", "what_changes": "the ligand X", "about": "These values are gathered from the members' own records, and the series may have further members that aren't given here. A pair of members is compared in the methods that have both. The methods disagree on it if two put it in opposite orders, each by more than any stated margin, and it's otherwise too close to tell if one is within that margin. Signs are counted likewise. A percentage is null where the mean size is within the margin. Agreement between methods doesn't show that they're right.", "quantities": [{"quantity": "the reaction's enthalpy at 298 K, in kJ/mol", "methods_and_checks": ["Single points, in Gaussian bases, on PBE0-D3(BJ) structures, with shared vibrational and spin–orbit terms. CCSD(T) is in a triple-zeta basis, with MP2's correction to quadruple zeta. A member may never have been made. The check that follows covers only the members that are marked as within it. On 30 measured transition metals' bond enthalpies (nearly all to F, Cl or methyl, and none of them to Zr or Hf), ωB97M-V is off by a mean of 18 kJ/mol (4.8%), and passes the marks that were set beforehand."], "members": [{"member": "MoCp2H2 (X = Cp)", "note": "ωB97M-V's reaction energy is 39 kJ/mol below CCSD(T)'s 549 (both electronic), so the main value is unsure. In ωB97M-V the doublet of MoCpH2 is only 20 kJ/mol higher, which is too little to be sure of its spin. Its own record has more doubts.", "ωB97M-V": 484.6, "PBE0-D3(BJ)": 483.1, "r²SCAN-D4": 470.8, "ωB97M(2)": 544.6, "CCSD(T)": 523.9}, {"member": "Mo(EtCp)2H2 (X = EtCp, ethylcyclopentadienyl)", "note": "ωB97M-V's reaction energy is 42 kJ/mol below CCSD(T)'s 546 (both electronic), so the main value is unsure. In ωB97M-V the doublet of Mo(EtCp)H2 is only 20 kJ/mol higher, which is too little to be sure of its spin. Its own record has more doubts. ", "ωB97M-V": 481.1, "PBE0-D3(BJ)": 474.9, "r²SCAN-D4": 462.1, "ωB97M(2)": 542.6, "CCSD(T)": 522.6}, {"member": "Mo(iPrCp)2H2 (X = iPrCp, isopropylcyclopentadienyl)", "note": "ωB97M-V's reaction energy is 41 kJ/mol below CCSD(T)'s 548 (both electronic), so the main value is unsure. In ωB97M-V the doublet of Mo(iPrCp)H2 is only 20 kJ/mol higher, which is too little to be sure of its spin. Its own record has more doubts. ", "ωB97M-V": 483.8, "PBE0-D3(BJ)": 477.3, "r²SCAN-D4": 464.1, "ωB97M(2)": 545.2, "CCSD(T)": 524.6}], "agreement": {"margin": 4.0, "all methods": {"on_each_member's_sign": {"agree": 3, "disagree": 0}, "on_each_pair's_order": {"agree": 0, "disagree": 0, "too_close_to_tell": 3}}, "PBE0-D3(BJ) against ωB97M-V": {"on_each_member's_sign": {"agree": 3, "disagree": 0}, "on_each_pair's_order": {"agree": 0, "disagree": 0, "too_close_to_tell": 3}, "mean_difference": -4.73, "mean_absolute_difference_as_percent_of_the_mean_size": 1.0, "mean_absolute_difference_in_changes_between_members_as_percent_of_their_mean_size": null}, "r²SCAN-D4 against ωB97M-V": {"on_each_member's_sign": {"agree": 3, "disagree": 0}, "on_each_pair's_order": {"agree": 0, "disagree": 0, "too_close_to_tell": 3}, "mean_difference": -17.5, "mean_absolute_difference_as_percent_of_the_mean_size": 3.6, "mean_absolute_difference_in_changes_between_members_as_percent_of_their_mean_size": null}, "ωB97M(2) against ωB97M-V": {"on_each_member's_sign": {"agree": 3, "disagree": 0}, "on_each_pair's_order": {"agree": 0, "disagree": 0, "too_close_to_tell": 3}, "mean_difference": 61.0, "mean_absolute_difference_as_percent_of_the_mean_size": 12.6, "mean_absolute_difference_in_changes_between_members_as_percent_of_their_mean_size": null}, "CCSD(T) against ωB97M-V": {"on_each_member's_sign": {"agree": 3, "disagree": 0}, "on_each_pair's_order": {"agree": 0, "disagree": 0, "too_close_to_tell": 3}, "mean_difference": 40.5, "mean_absolute_difference_as_percent_of_the_mean_size": 8.4, "mean_absolute_difference_in_changes_between_members_as_percent_of_their_mean_size": null}}}]}